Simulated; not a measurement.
{"material": "Bi(0001) on BeAl₂O₄(101) (olivine structure)", "family": "metal films on oxides and halides", "design": {"metal": "Bi(0001)", "substrate": "BeAl2O4(101)"}, "interface": "Bi(0001) on BeAl₂O₄(101) (olivine structure)", "metal_structure": "α-arsenic", "model": "A clean film on a clean face, at 0 K. It is strained to a common cell with at least six of its atoms to a layer, and never to a smaller one or a multiple of that, even where the two lattices match, so it usually meets the face at many different sites. The work of adhesion is the work to part them, or twice the metal's surface energy if that is less. The contact angle follows from it by the Young–Dupré equation.", "method": "r²SCAN+rVV10 with PAW at 450 eV, in the DFT code. The learned potential PET-MAD searched for the face's reconstruction and the film's placing, and DFT relaxed the lowest that it found, with the ceramic's lower half held and the film's outer layers rigid. There is no dipole correction. Each material's crystal and surface energy, and an insulator's band edges, were calculated once beforehand, and aren't among this design's timed runs.", "check_against_measurements": {"summary": "The work of adhesion was compared with published wetting, mostly read at second hand (Harding 1970, Ogino 1973, Li 1992, Gladkikh 2015, and others). Nearly all is of liquid drops, whose works were divided by 0.78, the median ratio of the liquids' measured tensions to the calculated surface energies. On 46 pairs, changes were 0.73 J/m² off, against 0.84 for predicting none, but changes of substrate alone were no better than predicting none, and Fe, Co and Ni on silica came out about 1 J/m² too low. So the least change is supported only for a change of metal. A single contact angle, fitted to all pairs, does better, at 0.60. Pairs that reacted in the laboratory were left out, though some are allowed here, such as Ti on MgO. The angle was not scored, and the height and the barrier are unchecked. Three pairs that were found later, on Y₂O₃ and BaTiO₃, were missed by 0.4 to 0.6 J/m², and leave those figures nearly as they are. Only 16 of the listed crystals were compared, so the rest are unchecked, as are films of Sb, Bi and compounds.", "properties": {"work of adhesion": {"bar": "missed, with an error in a change of 0.73 J/m² where at most 0.45 was allowed, and 73% of signs right where 80% were needed", "least_change_taken_as_resolved": "0.8 J/m²"}}, "failed": {"a work of adhesion's change between two substrates": "an error in a change of 0.68 J/m², against a bar of 0.45 and 0.60 for predicting no change"}}, "known_limit": "The work to part is the strained film's, while the metal's surface energy is the unstrained one. The contact angle, the cap on the work of adhesion and any interface energy therefore mix the two, and may be biased where the strain changes the film's area by over 5%, as it does in this cell. The size of that bias wasn't calculated.", "warnings": ["To fit the cell, the film is strained by over 7% in one direction, far more than a thick film would hold. The work to part is that strained film's, while the metal's surface energy, which sets the contact angle and caps the work of adhesion, is the unstrained one.", "There is no spin–orbit coupling, which weakens the bonds of metallic bismuth, and lowers the conduction edge of a compound of lead or bismuth."], "work_of_adhesion_J_per_m2": 0.41, "work_to_part_J_per_m2": 0.41, "work_to_part_before_sides_relax_J_per_m2": 0.53, "work_to_part_by_PET_MAD_J_per_m2": 0.18, "given_back_as_sides_relax_J_per_m2": {"film": 0.05, "ceramic": 0.07}, "contact_angle_degrees": 71, "metal_surface_energy_J_per_m2": 0.31, "ceramic_surface_energy_mean_of_both_faces_J_per_m2": 2.5, "first_layer_above_highest_ceramic_atom_angstrom": 2.01, "first_layer_to_nearest_ceramic_atom": {"Bi–Be": {"least_angstrom": 2.62, "mean_angstrom": 3.52, "film_atoms": 7, "film_atoms_near_the_least": 2, "near_means_within_angstrom": 0.35}, "Bi–O": {"least_angstrom": 2.94, "mean_angstrom": 3.23, "film_atoms": 7, "film_atoms_near_the_least": 4, "near_means_within_angstrom": 0.35}, "Bi–Al": {"least_angstrom": 3.67, "mean_angstrom": 3.97, "film_atoms": 7, "film_atoms_near_the_least": 5, "near_means_within_angstrom": 0.35}}, "in_the_top_angstrom_of_a_cell_of_the_bare_face": "2 Be and 4 O", "area_angstrom2": 113.3, "film_principal_strains": [0.0014, -0.0863], "angle_as_laid_between_film_shortest_in_plane_bond_and_face_shortest_repeat_degrees": 20.8, "k_mesh": [3, 3, 1], "electron_barrier_with_HSE06_edges_eV": 4.73, "ceramic_HSE06_gap_on_its_mesh_eV": 8.39, "barrier_range_over_the_middle_atoms_eV": 0.59, "barrier_definition": "The bulk's HSE06 conduction edge, lined up on the electrostatic potential at the slab's middle atoms, less the slab's r²SCAN+rVV10 Fermi level. The range is the span of those atoms' line-ups. That span is between single sites of a thin, relaxed slab, and isn't the mean's error. In 173 test designs the innermost atoms alone moved the mean by at most about 0.25 eV.", "bulk_HSE06_and_r2SCAN_edges_seconds_on_16_CPUs": 66, "crystals": ["BeAl₂O₄ is indexed in Pnma, with a = 9.386 Å, b = 5.464 Å, c = 4.415 Å, as DFT relaxed it. It started from the Crystallography Open Database's entry 9005861, which PET-MAD relaxed first.", "Bi is indexed in R-3m, with a = 4.521 Å, c = 12.034 Å, as DFT relaxed it. It started from the Crystallography Open Database's entry 9009658, which PET-MAD relaxed first."], "structure_relaxed_by_PET_MAD": {"cell_angstrom": [[0.0, -10.928, 0.0], [10.372, -5.464, 0.0], [0.0, 0.0, 35.645]], "elements": ["Be", "Be", "O", "O", "O", "O", "Be", "Be", "O", "O", "O", "O", "Al", "Al", "Al", "Al", "O", "O", "O", "O", "O", "O", "O", "O", "Al", "Al", "Al", "Al", "Al", "Al", "Al", "Al", "O", "O", "O", "O", "O", "O", "O", "O", "Al", "Al", "Al", "Al", "O", "O", "O", "O", "Be", "Be", "O", "O", "O", "O", "Be", "Be", "Be", "Be", "O", "O", "O", "O", "Be", "Be", "O", "O", "O", "O", "Al", "Al", "Al", "Al", "O", "O", "O", "O", "O", "O", "O", "O", "Al", "Al", "Al", "Al", "Al", "Al", "Al", "Al", "O", "O", "O", "O", "O", "O", "O", "O", "Al", "Al", "Al", "Al", "O", "O", "O", "O", "Be", "Be", "O", "O", "O", "O", "Be", "Be", "Be", "Be", "O", "O", "O", "O", "Be", "Be", "O", "O", "O", "O", "Al", "Al", "Al", "Al", "O", "O", "O", "O", "O", "O", "O", "O", "Al", "Al", "Al", "Al", "Al", "Al", "Al", "Al", "O", "O", "O", "O", "O", "O", "O", "O", "Al", "Al", "Al", "Al", "O", "O", "O", "O", "Be", "Be", "O", "O", "O", "O", "Be", "Be", "Bi", "Bi", "Bi", "Bi", "Bi", "Bi", "Bi", "Bi", "Bi", "Bi", "Bi", "Bi", "Bi", "Bi", "Bi", "Bi", "Bi", "Bi", "Bi", "Bi", "Bi", "Bi", "Bi", "Bi", "Bi", "Bi", "Bi", "Bi", "Bi", "Bi", "Bi", "Bi", "Bi", "Bi", "Bi", "Bi", "Bi", "Bi", "Bi", "Bi", "Bi", "Bi"], "positions_angstrom": [[5.688, -9.561, 5.5], [5.688, -4.097, 5.5], [5.55, -5.5, 5.797], [5.55, -10.964, 5.797], [5.55, -8.156, 5.797], [5.55, -13.62, 5.797], [2.838, -9.561, 6.229], [2.838, -4.097, 6.229], [1.321, -9.562, 6.188], [1.321, -4.098, 6.188], [0.779, -6.83, 6.244], [0.779, -1.366, 6.244], [9.454, -6.83, 6.787], [9.454, -12.294, 6.787], [4.436, -6.829, 6.508], [4.436, -12.293, 6.508], [7.742, -6.829, 6.742], [7.742, -12.293, 6.742], [7.751, -9.561, 6.972], [7.751, -4.097, 6.972], [3.256, -10.906, 6.949], [3.256, -5.442, 6.949], [3.257, -8.217, 6.95], [3.257, -2.753, 6.95], [1.362, -10.94, 7.374], [1.362, -5.476, 7.374], [1.362, -8.184, 7.374], [1.362, -2.72, 7.374], [6.688, -10.942, 7.411], [6.688, -5.478, 7.411], [6.688, -8.18, 7.412], [6.688, -13.644, 7.412], [9.907, -5.524, 7.964], [9.907, -10.988, 7.964], [9.907, -8.136, 7.964], [9.907, -13.6, 7.964], [5.501, -6.829, 7.986], [5.501, -12.293, 7.986], [5.523, -9.561, 8.235], [5.523, -4.097, 8.235], [8.86, -9.562, 8.574], [8.86, -15.026, 8.574], [3.729, -9.561, 8.639], [3.729, -4.097, 8.639], [1.833, -9.562, 8.664], [1.833, -4.098, 8.664], [1.53, -6.83, 8.751], [1.53, -1.366, 8.751], [10.29, -6.83, 8.95], [10.29, -12.294, 8.95], [7.495, -10.846, 9.176], [7.495, -5.382, 9.176], [7.496, -8.277, 9.176], [7.496, -13.741, 9.176], [4.797, -6.829, 9.389], [4.797, -12.293, 9.389], [6.546, -9.561, 9.554], [6.546, -4.097, 9.554], [3.835, -5.56, 9.787], [3.835, -11.024, 9.787], [3.835, -8.099, 9.787], [3.835, -2.635, 9.787], [1.147, -9.562, 10.092], [1.147, -4.098, 10.092], [9.834, -9.562, 10.186], [9.834, -15.026, 10.186], [9.558, -6.83, 10.292], [9.558, -12.294, 10.292], [7.612, -6.83, 10.375], [7.612, -12.294, 10.375], [2.409, -6.83, 10.407], [2.409, -1.366, 10.407], [5.786, -6.83, 10.731], [5.786, -12.294, 10.731], [5.902, -9.562, 10.99], [5.902, -4.098, 10.99], [1.417, -10.843, 11.11], [1.417, -5.379, 11.11], [1.417, -8.281, 11.11], [1.417, -2.817, 11.11], [9.92, -10.928, 11.482], [9.92, -5.464, 11.482], [9.92, -8.196, 11.482], [9.92, -13.66, 11.482], [4.734, -10.928, 11.482], [4.734, -5.464, 11.482], [4.734, -8.196, 11.482], [4.734, -2.732, 11.482], [8.044, -5.549, 11.891], [8.044, -11.015, 11.89], [8.044, -8.11, 11.89], [8.044, -13.575, 11.891], [3.579, -6.829, 11.976], [3.579, -12.294, 11.979], [3.683, -9.562, 12.235], [3.686, -4.097, 12.244], [7.054, -9.563, 12.573], [7.052, -4.096, 12.58], [1.857, -9.563, 12.6], [1.858, -4.099, 12.601], [10.281, -9.562, 12.672], [10.279, -15.026, 12.675], [10.009, -6.831, 12.782], [10.009, -12.294, 12.783], [8.327, -6.829, 12.891], [8.326, -12.296, 12.893], [5.633, -10.831, 13.187], [5.634, -5.363, 13.189], [5.633, -8.294, 13.186], [5.632, -13.754, 13.198], [2.924, -6.825, 13.417], [2.925, -12.299, 13.42], [4.663, -9.564, 13.58], [4.665, -4.093, 13.596], [1.979, -5.54, 13.799], [1.978, -11.013, 13.792], [1.978, -8.115, 13.791], [1.981, -2.658, 13.8], [9.544, -9.566, 14.011], [9.542, -15.025, 14.017], [7.931, -9.565, 14.239], [7.927, -15.027, 14.248], [7.633, -6.832, 14.332], [7.634, -12.3, 14.333], [5.736, -6.829, 14.316], [5.742, -12.282, 14.342], [0.62, -6.832, 14.394], [0.619, -1.366, 14.392], [3.951, -6.824, 14.73], [3.95, -12.299, 14.749], [3.973, -9.573, 14.981], [3.983, -4.096, 15.017], [9.933, -10.865, 15.0], [9.928, -5.404, 15.005], [9.933, -8.262, 15.001], [9.929, -13.724, 15.006], [8.111, -10.923, 15.602], [8.114, -5.453, 15.609], [8.113, -8.211, 15.599], [8.109, -13.669, 15.618], [2.787, -10.929, 15.584], [2.802, -5.472, 15.599], [2.793, -8.196, 15.58], [2.792, -2.73, 15.596], [6.234, -5.489, 16.063], [6.231, -10.959, 16.052], [6.239, -8.188, 16.064], [6.245, -13.644, 16.11], [1.685, -6.83, 15.977], [1.683, -1.367, 15.979], [1.74, -9.564, 16.241], [1.749, -4.1, 16.273], [5.034, -9.562, 16.457], [5.052, -4.105, 16.492], [0.041, -4.102, 16.16], [0.033, -9.563, 16.172], [8.72, -9.562, 16.749], [8.715, -15.03, 16.759], [8.174, -6.838, 16.815], [8.201, -12.287, 16.81], [6.646, -6.838, 16.768], [6.669, -12.285, 16.848], [3.906, -10.894, 17.157], [3.929, -5.457, 17.186], [3.914, -8.215, 17.107], [3.923, -2.75, 17.192], [3.953, -6.855, 17.672], [4.051, -12.276, 17.612], [5.89, -11.69, 19.788], [7.28, -15.548, 19.798], [11.696, -16.181, 19.673], [8.87, -19.39, 19.678], [13.205, -20.28, 19.762], [10.296, -23.296, 19.731], [4.351, -18.451, 20.21], [13.694, -17.758, 21.322], [4.9, -15.964, 21.701], [9.345, -17.01, 21.452], [6.492, -20.176, 21.426], [10.766, -20.91, 21.513], [7.916, -13.148, 21.446], [12.169, -24.827, 21.56], [4.078, -9.52, 24.521], [5.56, -13.423, 24.521], [10.005, -14.204, 24.521], [7.042, -17.326, 24.521], [11.487, -18.106, 24.521], [8.523, -21.229, 24.521], [12.969, -22.009, 24.521], [6.054, -11.081, 26.133], [7.536, -14.984, 26.133], [11.981, -15.765, 26.133], [9.017, -18.887, 26.133], [13.463, -19.668, 26.133], [10.499, -22.79, 26.133], [4.572, -18.106, 26.133], [13.957, -17.326, 28.532], [5.066, -15.765, 28.532], [9.511, -16.545, 28.532], [6.548, -19.668, 28.532], [10.993, -20.448, 28.532], [8.03, -12.642, 28.532], [12.475, -24.351, 28.532], [4.078, -9.52, 30.145], [5.56, -13.423, 30.145], [10.005, -14.204, 30.145], [7.042, -17.326, 30.145], [11.487, -18.106, 30.145], [8.523, -21.229, 30.145], [12.969, -22.009, 30.145]]}, "structure_relaxed_by_DFT": {"cell_angstrom": [[0.0, -10.928, 0.0], [10.372, -5.464, 0.0], [0.0, 0.0, 35.645]], "elements": ["Be", "Be", "O", "O", "O", "O", "Be", "Be", "O", "O", "O", "O", "Al", "Al", "Al", "Al", "O", "O", "O", "O", "O", "O", "O", "O", "Al", "Al", "Al", "Al", "Al", "Al", "Al", "Al", "O", "O", "O", "O", "O", "O", "O", "O", "Al", "Al", "Al", "Al", "O", "O", "O", "O", "Be", "Be", "O", "O", "O", "O", "Be", "Be", "Be", "Be", "O", "O", "O", "O", "Be", "Be", "O", "O", "O", "O", "Al", "Al", "Al", "Al", "O", "O", "O", "O", "O", "O", "O", "O", "Al", "Al", "Al", "Al", "Al", "Al", "Al", "Al", "O", "O", "O", "O", "O", "O", "O", "O", "Al", "Al", "Al", "Al", "O", "O", "O", "O", "Be", "Be", "O", "O", "O", "O", "Be", "Be", "Be", "Be", "O", "O", "O", "O", "Be", "Be", "O", "O", "O", "O", "Al", "Al", "Al", "Al", "O", "O", "O", "O", "O", "O", "O", "O", "Al", "Al", "Al", "Al", "Al", "Al", "Al", "Al", "O", "O", "O", "O", "O", "O", "O", "O", "Al", "Al", "Al", "Al", "O", "O", "O", "O", "Be", "Be", "O", "O", "O", "O", "Be", "Be", "Bi", "Bi", "Bi", "Bi", "Bi", "Bi", "Bi", "Bi", "Bi", "Bi", "Bi", "Bi", "Bi", "Bi", "Bi", "Bi", "Bi", "Bi", "Bi", "Bi", "Bi", "Bi", "Bi", "Bi", "Bi", "Bi", "Bi", "Bi", "Bi", "Bi", "Bi", "Bi", "Bi", "Bi", "Bi", "Bi", "Bi", "Bi", "Bi", "Bi", "Bi", "Bi"], "positions_angstrom": [[5.688, -9.561, 5.5], [5.688, -4.097, 5.5], [5.55, -5.5, 5.797], [5.55, -10.964, 5.797], [5.55, -8.156, 5.797], [5.55, -13.62, 5.797], [2.838, -9.561, 6.229], [2.838, -4.097, 6.229], [1.321, -9.562, 6.188], [1.321, -4.098, 6.188], [0.779, -6.83, 6.244], [0.779, -1.366, 6.244], [9.454, -6.83, 6.787], [9.454, -12.294, 6.787], [4.436, -6.829, 6.508], [4.436, -12.293, 6.508], [7.742, -6.829, 6.742], [7.742, -12.293, 6.742], [7.751, -9.561, 6.972], [7.751, -4.097, 6.972], [3.256, -10.906, 6.949], [3.256, -5.442, 6.949], [3.257, -8.217, 6.95], [3.257, -2.753, 6.95], [1.362, -10.94, 7.374], [1.362, -5.476, 7.374], [1.362, -8.184, 7.374], [1.362, -2.72, 7.374], [6.688, -10.942, 7.411], [6.688, -5.478, 7.411], [6.688, -8.18, 7.412], [6.688, -13.644, 7.412], [9.907, -5.524, 7.964], [9.907, -10.988, 7.964], [9.907, -8.136, 7.964], [9.907, -13.6, 7.964], [5.501, -6.829, 7.986], [5.501, -12.293, 7.986], [5.523, -9.561, 8.235], [5.523, -4.097, 8.235], [8.86, -9.562, 8.574], [8.86, -15.026, 8.574], [3.729, -9.561, 8.639], [3.729, -4.097, 8.639], [1.833, -9.562, 8.664], [1.833, -4.098, 8.664], [1.53, -6.83, 8.751], [1.53, -1.366, 8.751], [10.29, -6.83, 8.95], [10.29, -12.294, 8.95], [7.495, -10.846, 9.176], [7.495, -5.382, 9.176], [7.496, -8.277, 9.176], [7.496, -13.741, 9.176], [4.797, -6.829, 9.389], [4.797, -12.293, 9.389], [6.546, -9.561, 9.554], [6.546, -4.097, 9.554], [3.835, -5.56, 9.787], [3.835, -11.024, 9.787], [3.835, -8.099, 9.787], [3.835, -2.635, 9.787], [1.147, -9.562, 10.092], [1.147, -4.098, 10.092], [9.834, -9.562, 10.186], [9.834, -15.026, 10.186], [9.558, -6.83, 10.292], [9.558, -12.294, 10.292], [7.612, -6.83, 10.375], [7.612, -12.294, 10.375], [2.409, -6.83, 10.407], [2.409, -1.366, 10.407], [5.786, -6.83, 10.731], [5.786, -12.294, 10.731], [5.902, -9.562, 10.99], [5.902, -4.098, 10.99], [1.417, -10.843, 11.11], [1.417, -5.379, 11.11], [1.417, -8.281, 11.11], [1.417, -2.817, 11.11], [9.92, -10.928, 11.482], [9.92, -5.464, 11.482], [9.92, -8.196, 11.482], [9.92, -13.66, 11.482], [4.734, -10.928, 11.482], [4.734, -5.464, 11.482], [4.734, -8.196, 11.482], [4.734, -2.732, 11.482], [8.046, -5.548, 11.884], [8.047, -11.013, 11.883], [8.047, -8.113, 11.882], [8.047, -13.577, 11.883], [3.575, -6.828, 11.973], [3.574, -12.294, 11.974], [3.681, -9.561, 12.227], [3.683, -4.097, 12.235], [7.05, -9.564, 12.569], [7.051, -4.095, 12.575], [1.857, -9.56, 12.597], [1.858, -4.099, 12.599], [10.281, -9.562, 12.673], [10.28, -15.026, 12.676], [10.009, -6.831, 12.78], [10.009, -12.295, 12.78], [8.323, -6.831, 12.883], [8.322, -12.297, 12.887], [5.632, -10.832, 13.18], [5.633, -5.362, 13.181], [5.632, -8.289, 13.181], [5.631, -13.751, 13.19], [2.921, -6.823, 13.411], [2.923, -12.297, 13.413], [4.665, -9.562, 13.572], [4.666, -4.091, 13.585], [1.975, -5.538, 13.793], [1.971, -11.012, 13.785], [1.972, -8.11, 13.785], [1.973, -2.654, 13.792], [9.543, -9.566, 14.012], [9.545, -15.02, 14.022], [7.932, -9.565, 14.228], [7.93, -15.026, 14.236], [7.639, -6.835, 14.314], [7.639, -12.299, 14.317], [5.734, -6.821, 14.328], [5.74, -12.281, 14.356], [0.61, -6.832, 14.394], [0.608, -1.366, 14.392], [3.944, -6.822, 14.722], [3.94, -12.298, 14.739], [3.963, -9.568, 14.962], [3.972, -4.093, 14.995], [9.925, -10.867, 14.998], [9.923, -5.403, 15.008], [9.926, -8.262, 15.003], [9.922, -13.724, 15.012], [8.097, -10.928, 15.59], [8.106, -5.456, 15.589], [8.103, -8.212, 15.585], [8.097, -13.666, 15.609], [2.776, -10.921, 15.561], [2.797, -5.466, 15.584], [2.789, -8.193, 15.564], [2.786, -2.732, 15.572], [6.221, -5.502, 16.005], [6.211, -10.966, 16.0], [6.23, -8.187, 16.032], [6.229, -13.637, 16.053], [1.685, -6.826, 15.975], [1.682, -1.367, 15.978], [1.725, -9.556, 16.212], [1.736, -4.097, 16.257], [5.028, -9.562, 16.436], [5.054, -4.105, 16.463], [0.025, -4.107, 16.166], [0.016, -9.563, 16.186], [8.696, -9.568, 16.738], [8.69, -15.032, 16.752], [8.155, -6.835, 16.798], [8.171, -12.287, 16.801], [6.622, -6.839, 16.759], [6.63, -12.282, 16.843], [3.886, -10.882, 17.136], [3.928, -5.447, 17.157], [3.906, -8.219, 17.096], [3.924, -2.753, 17.173], [3.928, -6.848, 17.639], [3.975, -12.271, 17.568], [5.927, -11.553, 19.643], [7.241, -15.429, 19.586], [11.7, -16.074, 19.45], [8.924, -19.233, 19.542], [13.218, -20.202, 19.696], [10.322, -23.121, 19.476], [4.421, -18.332, 20.149], [13.676, -17.619, 21.172], [4.966, -15.819, 21.616], [9.35, -16.828, 21.281], [6.574, -20.059, 21.302], [10.749, -20.813, 21.396], [7.978, -13.043, 21.229], [12.136, -24.698, 21.331], [4.055, -9.591, 24.113], [5.537, -13.494, 24.113], [9.982, -14.274, 24.113], [7.019, -17.397, 24.113], [11.464, -18.177, 24.113], [8.5, -21.3, 24.113], [12.946, -22.08, 24.113], [6.031, -11.152, 25.726], [7.513, -15.055, 25.726], [11.958, -15.836, 25.726], [8.994, -18.958, 25.726], [13.44, -19.738, 25.726], [10.476, -22.861, 25.726], [4.549, -18.177, 25.726], [13.934, -17.397, 28.124], [5.043, -15.836, 28.124], [9.488, -16.616, 28.124], [6.525, -19.738, 28.124], [10.97, -20.519, 28.124], [8.007, -12.713, 28.124], [12.452, -24.422, 28.124], [4.055, -9.591, 29.737], [5.537, -13.494, 29.737], [9.982, -14.274, 29.737], [7.019, -17.397, 29.737], [11.464, -18.177, 29.737], [8.5, -21.3, 29.737], [12.946, -22.08, 29.737]]}, "run_times": ["search of a film's placings with PET-MAD (210 atoms): 176 s on 16 vCPUs (AMD EPYC).", "r²SCAN+rVV10 relaxation of a slab, 5 runs (42 to 210 atoms): 88 to 889 s each on 16 vCPUs (AMD EPYC).", "r²SCAN+rVV10 levels of a slab (210 atoms): 176 s on 16 vCPUs (AMD EPYC)."]}